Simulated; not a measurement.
{"formula": "Ti6PdGe", "space_group": "Pm-3", "property": "electric field gradients and quadrupole couplings", "method": {"name": "r²SCAN", "program": "dft", "known_error": "In our tests on 74 crystals, none a known magnet or with a U, 83 quadrupole couplings lay typically 10% from the measured ones, but small ones can be far off, and in four salts with nearly degenerate d orbitals Fe's Mössbauer splittings were mostly 1.6 to 3 times too large."}, "notes": ["The gradients are for atoms at rest. Vzz is the tensor's principal value of largest size. A coupling is the size of eQVzz/h, for the isotope's tabulated quadrupole moment Q (Stone, IAEA, INDC(NDS)-0833, 2021).", "The gradients are those of the magnetic state, whose order, uneven filling of the orbitals or slight distortion can give a site a gradient or an asymmetry that the structure's symmetry forbids. Where it makes a site's atoms differ, the largest is given. An NQR line leaves out the hyperfine field of that order, which would split it."], "caution": "The crystal's structure or ground state is in some doubt; see the notes after the results.", "values": {"sites": {"Ti": {"Vzz_1e21_V_per_m2": -3.58, "asymmetry": 0.69, "Vzz_axis": "along ⟨100⟩", "isotope": "49Ti", "quadrupole_coupling_size_MHz": 21.4, "highest_NQR_line_MHz": 4.35}, "Pd": {"Vzz_1e21_V_per_m2": 0.0}, "Ge": {"Vzz_1e21_V_per_m2": 0.0}}}, "structure": {"cell": {"a": 5.038}, "sites": [["Ti", "6f", 0.2462, 0, 0.5], ["Pd", "1a", 0, 0, 0], ["Ge", "1b", 0.5, 0.5, 0.5]], "relaxed_in": "r²SCAN", "starting_structure": "a calculated one from the Alexandria database"}, "ground_state": {"method": "r²SCAN", "program": "dft", "energy_above_hull_meV_per_atom": 21, "magnetic_order": "ferromagnetic", "kind_of_order_is_decided_in_this_method": false}, "notes_on_the_results": {"notes": ["The remaining notes are on the crystal's structure and ground state.", "The magnetic order is undecided, since the lowest states are too close to rank with confidence. DFT often gives a metal weak moments that the real one lacks, so this one's may not be real."]}, "run_times": {"this_property": ["r²SCAN single point with electric field gradients, 2 runs (8 atoms, spin-polarised): 22 s (1,458 k-points) and 43 s (3,456 k-points) on 16 vCPUs (AMD EPYC)."]}}